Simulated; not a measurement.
{"formula": "KMgGaF6", "space_group": "Imma", "property": "Bader charges", "method": {"name": "r²SCAN, with Bader's analysis of the density", "program": "our DFT code", "known_error": "In our tests on over 100 crystals, our DFT code's and VASP's mean charges of an element differed by 0.01 e in the median, and by about 0.3 e at most, in perchlorates, where our DFT code's match a calculation with all the electrons."}, "notes": ["Sites are numbered by element in the order of the structure's list, and are given only where an element's atoms differ by 0.05 e or more.", "A Bader charge is not an oxidation state: in a salt it's usually smaller, and in an alloy it also counts how the atoms share the space.", "Our own script averages the atoms' charges, and gives any maximum of the density on a bond between two like atoms of a non-metal or metalloid to those atoms.", "The remaining notes are on the crystal's structure and ground state.", "The gap of a halide in r²SCAN is typically 25 to 35% too narrow, by our tests."], "structure": {"cell": {"a": 7.093, "b": 7.223, "c": 10.174}, "sites": [["K", "4e", 0, 0.25, 0.591], ["Mg", "4c", 0.25, 0.25, 0.25], ["Ga", "4a", 0, 0, 0], ["F", "4e", 0, 0.25, 0.3251], ["F", "4e", 0, 0.25, 0.9357], ["F", "16j", 0.1906, 0.051, 0.1214]], "relaxed_in": "r²SCAN", "starting_structure": "a calculated one from the Alexandria database"}, "values": {"mean_charges_e": {"K": 0.94, "Mg": 1.79, "Ga": 2.21, "F": -0.82}, "charges_of_unlike_sites_e": {"F1": -0.89, "F2": -0.78, "F3": -0.82}, "mean_basin_volumes_Å3": {"K": 24.1, "Mg": 4.4, "Ga": 6.3, "F": 15.4}}, "ground_state": {"method": "r²SCAN", "program": "our DFT code", "energy_above_hull_meV_per_atom": 19, "magnetic_order": "none"}, "notes_on_the_results": {"notes": ["The basins leave out 2% of the cell, where the density is under 0.001 electrons per bohr³."]}, "run_times": {"this_property": ["Our DFT code, r²SCAN single point with Bader charges (18 atoms, 144 k-points): 39 s on 4 vCPUs (Intel Xeon)."]}}